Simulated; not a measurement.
{"formula": "C11H15N3O5", "space_group": "P-1", "property": "band gap under pressure", "method": {"name": "r²SCAN+rVV10, from cells of slightly less and more volume with the shape and atoms relaxed, at 0 K", "program": "dft", "known_error": "In our tests of r²SCAN on nine mostly stiff crystals without moments, the gap's dE/d ln V was on average 1.0 eV from the measured one and its dE/dP 7 meV per GPa, though a soft crystal's error per GPa can be many times that."}, "notes": ["Its molecules, chains or layers are only weakly bound to one another, so the modulus, and any slope per GPa, is rough.", "The remaining notes are on the crystal's structure and ground state.", "In a crystal of molecules, the gap in r²SCAN+rVV10 was typically 35 to 45% narrower than by G₀W₀ in our tests."], "structure": {"cell": {"a": 5.014, "b": 7.92, "c": 15.79, "alpha": 78.69, "beta": 82.66, "gamma": 73.64}, "sites": [["C", "2i", 0.0163, 0.4378, 0.2168], ["C", "2i", 0.0576, 0.5801, 0.1398], ["C", "2i", 0.047, 0.1934, 0.6631], ["C", "2i", 0.1067, 0.271, 0.579], ["C", "2i", 0.1554, 0.3796, 0.9252], ["C", "2i", 0.1915, 0.9793, 0.7966], ["C", "2i", 0.256, 0.0597, 0.7052], ["C", "2i", 0.2717, 0.5138, 0.7363], ["C", "2i", 0.304, 0.6311, 0.6502], ["C", "2i", 0.4429, 0.9068, 0.4233], ["C", "2i", 0.484, 0.9929, 0.3393], ["H", "2i", 0.0582, 0.7044, 0.1599], ["H", "2i", 0.0517, 0.6257, 0.4559], ["H", "2i", 0.0477, 0.3111, 0.1945], ["H", "2i", 0.1573, 0.7626, 0.3043], ["H", "2i", 0.1726, 0.4184, 0.2625], ["H", "2i", 0.2124, 0.9249, 0.9597], ["H", "2i", 0.2606, 0.5363, 0.1041], ["H", "2i", 0.2439, 0.9429, 0.4604], ["H", "2i", 0.328, 0.3761, 0.7242], ["H", "2i", 0.3138, 0.0995, 0.3119], ["H", "2i", 0.3545, 0.198, 0.0118], ["H", "2i", 0.3205, 0.7216, 0.9368], ["H", "2i", 0.4309, 0.5195, 0.7762], ["H", "2i", 0.4194, 0.3312, 0.4452], ["H", "2i", 0.4001, 0.0627, 0.1746], ["O", "2i", 0.0487, 0.0205, 0.1737], ["O", "2i", 0.1191, 0.7552, 0.6185], ["O", "2i", 0.2018, 0.216, 0.9702], ["O", "2i", 0.2748, 0.4874, 0.9365], ["O", "2i", 0.4407, 0.4163, 0.3871], ["N", "2i", 0.3577, 0.2231, 0.5369], ["N", "2i", 0.3764, 0.838, 0.9326], ["N", "2i", 0.4125, 0.9099, 0.8445]], "relaxed_in": "r²SCAN+rVV10", "starting_structure": "a measured one from the Crystallography Open Database"}, "values": {"gap_slope_with_pressure_meV_per_GPa": -81.2, "gap_slope_with_log_volume_eV": 1.19, "least_direct_gap_slope_with_log_volume_eV": 1.06, "hydrostatic_bulk_modulus_GPa": 14.7}, "ground_state": {"method": "r²SCAN+rVV10", "program": "dft", "energy_above_hull_meV_per_atom": 186, "band_gap_eV": 3.32, "magnetic_order": "none"}, "notes_on_the_results": {"notes": ["With 2% less and more volume (steps of 0.02 in ln V), and the shape and atoms relaxed, the pressure changes by +0.32 and −0.27 GPa, which is a bulk modulus of 14.7 GPa. Each 1% of volume changes a by 0.17%, b by 0.39% and c by 0.60%, and the angles too.", "The r²SCAN+rVV10 gap changes by −24 meV when squeezed and by +24 meV when stretched, so dE/d ln V is 1.19 eV and dE/dP is −81.2 meV per GPa.", "The least direct gap changes by −22 meV when squeezed and by +21 meV when stretched, so its dE/d ln V is 1.06 eV and its dE/dP is −72.0 meV per GPa.", "The remaining notes are on the crystal's structure and ground state.", "Its volume ends 6% smaller than in the measured structure from which it began. The calculation leaves out thermal and zero-point expansion."]}, "run_times": {"this_property": ["r²SCAN+rVV10 relaxation in a fixed cell, 11 runs (68 atoms, 80 k-points): from 49 s (1 step) to 4.7 min (11 steps) on 16 vCPUs, summing to 24 min.", "r²SCAN+rVV10 single point with band energies, 3 runs (68 atoms): from 9 s (24 k-points, bands at 43 k-points) to 23 s (24 k-points, bands at 57 k-points) on 16 vCPUs, summing to 49 s.", "Together these used 6.7 vCPU-hours."]}}